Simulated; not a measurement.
{"formula": "CoTa2O6", "space_group": "P4_2/mnm", "property": "relaxed structure and ground state", "method": {"name": "LDA", "program": "dft", "in_general": "The crystal is relaxed with density functional theory in a plane-wave PAW code, using LDA, the local density approximation, with spin. DFT starts from a learned potential's guess (PET-MAD or PET-OMat) where that lies near the starting structure, and from the starting structure too where the guess goes far. A few collinear magnetic orders are tried wherever a moment survives, and the relaxation keeps the starting symmetry unless such an order lowers it. All this is at 0 K, for perfectly ordered crystals, without zero-point energy, spin–orbit coupling, a Hubbard U or long-range dispersion forces.", "caveats": ["The ground state's runs didn't search the filling of the open d or f shell, so a state of lower energy, perhaps with a gap, may have been missed.", "Its PAW files were made for PBE, and in tests two programs' LDA formation energies typically differed by 0.01 eV per atom, and by 0.02 in oxides."]}, "values": {"volume_Å3_per_atom": 10.93, "density_g_per_cm3": 8.73, "formation_energy_eV_per_atom": -2.634, "band_gap_eV": 0.0, "magnetic_order": "ferromagnetic", "net_spin_moment_μB_per_formula_unit": 3.0, "largest_atomic_spin_moment_μB": 2.4}, "structure": {"cell": {"a": 4.706, "c": 8.881}, "sites": [["Co", "2a", 0, 0, 0], ["Ta", "4e", 0, 0, 0.3296], ["O", "4f", 0.3058, 0.3058, 0], ["O", "8j", 0.2959, 0.2959, 0.3293]], "relaxed_in": "LDA", "starting_structure": "a measured one from the Crystallography Open Database", "before_relaxation": {"space_group": "P4_2/mnm", "cell": {"a": 4.736, "c": 9.171}, "sites": [["Co", "2a", 0, 0, 0], ["Ta", "4e", 0, 0, 0.3304], ["O", "4f", 0.3109, 0.3109, 0], ["O", "8j", 0.2967, 0.2967, 0.3255]]}}, "measured": ["Measured at an unlisted temperature: a = 4.736 Å and c = 9.171 Å (Reimers et al., Journal of Solid State Chemistry 83, 20, 1989; COD 1530640). The relaxed volume is 4.4% smaller. In the measured cell, the relaxed fractional coordinates put every atom within 0.04 Å of its measured place."], "notes_on_the_results": {"notes": ["Relaxed CoTa₂O₆: space group P4_2/mnm, 18 atoms in the primitive cell, 10.93 Å³ per atom, 8.73 g/cm³", "Neighbours: Co has 6 O at 2.04 Å [CoO₆ octahedron, angles 84 to 96°]. Ta has 6 O (2 at 1.96, 2 at 1.97 and 2 at 1.99 Å) [TaO₆ octahedron, angles 81 to 96°]. O1 has 2 Ta at 1.99 Å and 1 Co at 2.04 Å. O2 has 2 Ta at 1.96 and 1.97 Å and 1 Co at 2.04 Å. The shortest Co–Ta distance is 2.93 Å and Ta–Ta 3.03 Å.", "Formation energy: −2.634 eV per atom, from ferromagnetic hcp Co (space group P6_3/mmc), bcc Ta (space group Im-3m) and O₂ molecules.", "Magnetism: ferromagnetic, with a net moment of 3.00 μB per formula unit (μ₀M = 0.356 T). The moments within atomic spheres, whose radii are about 0.4 of each atom's shortest bond and so grow with it, are Co 2.40, O1 0.06, O2 0.07 μB.", "This is the lowest state found from seven collinear starts. On the structure relaxed from parallel spins, rougher runs with fewer k-points give the states these energies in meV per Co, by the share of Co–Co pairs that are opposed: parallel, 0; half at 4.71 Å, half at 5.55 Å and all at 6.66 Å, +11.8; half at 4.71 Å, half at 5.55 Å and half at 6.66 Å, +18.5; none at 4.71 Å, half at 5.55 Å and none at 6.66 Å, +19.0; all at 4.71 Å, half at 5.55 Å and none at 6.66 Å, +24. An order that turns over less often, as with two layers up and two down, or unevenly, as with one spin in four, lies closer to parallel spins, at +11.5 meV per Co with the full k-points, but isn't counted as the best other state. The list leaves out further states, from +43 up.", "Band gap (LDA): none, so it is a metal. The density of states at the Fermi level, averaged over about 0.1 eV, is 0.62 per eV per atom. Its spin polarisation is 100%, in favour of the minority spin. It is a half-metal: the majority spin has a gap of 1.83 eV, with the Fermi level 0.41 eV above the gap's lower edge."]}, "run_times": {"this_calculation": ["LDA single point, 8 runs: from 5 s (18 atoms, 100 k-points, light settings) to 49 s (36 atoms, 50 k-points, spin-polarised, light settings) on 4 vCPUs (AMD EPYC), summing to 1.8 min.", "LDA single point, 5 runs (spin-polarised): from 16 s (18 atoms, 432 k-points) to 1.9 min (36 atoms, 224 k-points) on 16 vCPUs, summing to 3.5 min.", "LDA relaxation, 3 runs: from 7 s (18 atoms, 192 k-points, 7 steps) to 75 s (36 atoms, 108 k-points, spin-polarised, 5 steps) on 16 vCPUs, summing to 91 s.", "LDA single point with band energies, 2 runs (18 atoms, 432 k-points, spin-polarised): 16 s (bands at 13 k-points) and 32 s (bands at 121 k-points) on 16 vCPUs (Intel Xeon).", "Together these used 1.7 vCPU-hours."]}}